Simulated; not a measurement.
{"material": "amorphous Al₂Hf₂O₇ on InAs", "family": "amorphous insulators on silicon, germanium and other cubic channels", "design": {"channel": "InAs", "host": "Al", "guest": "Hf", "share": 0.5, "nitrogen": 0}, "what": "one periodic stack of amorphous Al₂Hf₂O₇ and InAs(001), with two interfaces", "formula": "Al30Hf30In48As40O117", "method": "A stack is periodic, with two abrupt interfaces on InAs(001), and has no native oxide, interlayer, hydrogen or fixed charge. Both of the channel's faces end in In. The insulator has just enough extra anions to take the electrons of the faces' cut bonds. The insulator was melted and quenched between the faces by the learned potential PET-MAD, with every mass set to 25 u, under restraints that keep the channel whole, its back bonds free of anions, the anions apart and the film unpolarised. Then r²SCAN relaxed it for up to about eight steps at one k-point, with the channel's inner planes held, and lined up the two sides by the potentials at their atoms. The insulator's edges are medians over 6 cells of the glass alone, which PET-MAD quenched and r²SCAN relaxed. They are from PBE0 with 1/ε∞ of exact exchange, in one snapshot of PET-MAD's zero-point and 300 K vibrations. The channel's edges are HSE06's at r²SCAN's lattice, with the valence edge raised as spin–orbit coupling raises r²SCAN's. The code is our DFT code, but for the channel's lattice and spin–orbit shift and the glass's ε∞, which are VASP's.", "check_against_measurements": {"summary": "This method failed its check, against internal photoemission from one group on 12 channels and photoemission from seven groups on silicon. Between channels, a change in the insulator's conduction edge over the channel's valence edge was 0.68 eV off (root mean square), where 0.5 was allowed and predicting no change gives 0.70. A change of insulator was 0.69 eV off for electrons, against 0.64, and 0.87 for holes, against 0.92. Without silica, both were about twice as far off as predicting no change. Against internal photoemission, the conduction edges of insulators other than silica lay 0.5 eV too low on silicon, on average, and 0.5 eV too high on germanium. Barriers for holes were 0.7 eV too high on average, and Al₂O₃'s and HfO₂'s on silicon 0.9 to 2.3 eV too high. Nine of the alloy channels weren't compared, SiGe among them. The channel's gap, which the barrier for electrons subtracts, is unchecked, as are the density, the permittivity and the bonds.", "properties": {}}, "caveats": ["The potential feels no long-range field, and it sets where the ions near the interface end up, and so the interface's dipole. Melting eight pairs again in r²SCAN moved their mean barriers by up to 0.7 eV, and the standard errors leave that out.", "A stack has a gap if r²SCAN gives it over 0.3 eV at its one k-point. The others are averaged in, and the mean is unsound if they are the majority.", "By our own rule, a cell is partly crystallised if its cations' strongest Bragg peak is over half a perfect crystal's. Glassy ones have 0.15 to 0.4 of it, and some lie between.", "The hybrid's gaps of these glasses can miss those of real films by about 2 eV either way. Silica's is 9.9 eV against a measured 8.9 (Afanas'ev and Stesmans, 2000)."], "against_photoemission": "This very pair wasn't compared. In the check's Al₂O₃ on InAs, the insulator's conduction edge over the channel's valence edge is 0.26 eV above one group's measured value, and the barrier for holes is 0.80 eV above what follows from that group's gap of the insulator. This design may miss by another amount.", "this_stack": {"electron_barrier_ev": 3.158, "hole_barrier_ev": 3.249, "r2scan_gap_at_one_k_point_ev": 1.187}, "mean_of_all_stacks": {"electron_barrier_ev": 3.629, "hole_barrier_ev": 2.777, "percent_with_a_gap": 100.0}, "partly_crystallised": false, "strongest_bragg_peak_of_the_cations": 0.213, "mean_atom_of_the_channel_faces": {"bonds_to_insulator_anions": 2.438, "bonds_to_insulator_cations": 0.438, "bonds_along_the_face": 0.0, "share_with_under_four_bonds": 0.0}, "largest_force_left_ev_angstrom": 0.046, "quench_ps": 14.1, "structure_from_learned_potential": {"lattice_angstrom": [[12.219, 0.0, 0.0], [0.0, 12.219, 0.0], [0.0, 0.0, 31.828]], "sites_fractional": [["In", 0.0251, 0.0375, 0.4892], ["In", 0.2752, 0.2924, 0.4574], ["In", 0.9937, 0.5309, 0.4847], ["In", 0.2794, 0.771, 0.4808], ["In", 0.4947, 0.0319, 0.4802], ["In", 0.7624, 0.3157, 0.4833], ["In", 0.5371, 0.4935, 0.489], ["In", 0.7368, 0.7623, 0.4659], ["As", 0.1163, 0.4072, 0.4291], ["As", 0.3778, 0.1306, 0.4231], ["As", 0.1324, 0.8901, 0.4384], ["As", 0.3948, 0.6263, 0.4375], ["As", 0.6348, 0.3926, 0.4258], ["As", 0.876, 0.143, 0.4416], ["As", 0.6125, 0.8992, 0.428], ["As", 0.8798, 0.6378, 0.4289], ["In", 0.0024, 0.256, 0.3862], ["In", 0.25, 0.9993, 0.3822], ["In", 0.0125, 0.763, 0.3844], ["In", 0.2626, 0.5163, 0.3843], ["In", 0.5102, 0.2585, 0.3816], ["In", 0.7602, 0.0125, 0.3858], ["In", 0.501, 0.7529, 0.3841], ["In", 0.7622, 0.5108, 0.3801], ["As", 0.125, 0.125, 0.3359], ["As", 0.375, 0.375, 0.3359], ["As", 0.125, 0.625, 0.3359], ["As", 0.375, 0.875, 0.3359], ["As", 0.625, 0.125, 0.3359], ["As", 0.875, 0.375, 0.3359], ["As", 0.625, 0.625, 0.3359], ["As", 0.875, 0.875, 0.3359], ["In", 0.0, 0.0, 0.2879], ["In", 0.25, 0.25, 0.2879], ["In", 0.0, 0.5, 0.2879], ["In", 0.25, 0.75, 0.2879], ["In", 0.5, 0.0, 0.2879], ["In", 0.75, 0.25, 0.2879], ["In", 0.5, 0.5, 0.2879], ["In", 0.75, 0.75, 0.2879], ["As", 0.125, 0.375, 0.2399], ["As", 0.375, 0.125, 0.2399], ["As", 0.125, 0.875, 0.2399], ["As", 0.375, 0.625, 0.2399], ["As", 0.625, 0.375, 0.2399], ["As", 0.875, 0.125, 0.2399], ["As", 0.625, 0.875, 0.2399], ["As", 0.875, 0.625, 0.2399], ["In", 0.0, 0.25, 0.192], ["In", 0.25, 0.0, 0.192], ["In", 0.0, 0.75, 0.192], ["In", 0.25, 0.5, 0.192], ["In", 0.5, 0.25, 0.192], ["In", 0.75, 0.0, 0.192], ["In", 0.5, 0.75, 0.192], ["In", 0.75, 0.5, 0.192], ["As", 0.125, 0.125, 0.144], ["As", 0.375, 0.375, 0.144], ["As", 0.125, 0.625, 0.144], ["As", 0.375, 0.875, 0.144], ["As", 0.625, 0.125, 0.144], ["As", 0.875, 0.375, 0.144], ["As", 0.625, 0.625, 0.144], ["As", 0.875, 0.875, 0.144], ["In", 0.9966, 0.0029, 0.0962], ["In", 0.253, 0.2502, 0.0965], ["In", 0.9976, 0.5048, 0.0955], ["In", 0.244, 0.7562, 0.098], ["In", 0.5046, 0.0021, 0.0938], ["In", 0.7458, 0.2529, 0.0947], ["In", 0.5079, 0.4967, 0.0954], ["In", 0.7456, 0.7514, 0.0943], ["As", 0.1308, 0.3812, 0.0508], ["As", 0.3897, 0.1436, 0.0456], ["As", 0.1322, 0.8882, 0.0493], ["As", 0.3828, 0.6404, 0.0555], ["As", 0.6395, 0.3871, 0.0437], ["As", 0.8614, 0.1164, 0.0491], ["As", 0.6286, 0.8785, 0.0418], ["As", 0.8748, 0.6307, 0.0441], ["In", 0.0098, 0.2376, 0.0132], ["In", 0.2551, 0.0224, 0.0027], ["In", 0.9852, 0.784, 0.0046], ["In", 0.257, 0.5192, 0.0098], ["In", 0.4879, 0.2937, 0.9948], ["In", 0.7492, 0.9991, 0.9881], ["In", 0.4695, 0.7777, 0.0007], ["In", 0.7923, 0.4885, 0.989], ["O", 0.1084, 0.9432, 0.6396], ["O", 0.1973, 0.3018, 0.8025], ["Al", 0.5763, 0.882, 0.8569], ["O", 0.6469, 0.7197, 0.7484], ["O", 0.4465, 0.7745, 0.7394], ["O", 0.8801, 0.5237, 0.597], ["O", 0.8989, 0.9322, 0.8823], ["O", 0.1221, 0.1278, 0.9863], ["O", 0.0096, 0.6951, 0.5227], ["O", 0.1515, 0.9145, 0.7388], ["O", 0.8368, 0.0704, 0.782], ["O", 0.2501, 0.2591, 0.5199], ["O", 0.0272, 0.9573, 0.8132], ["Al", 0.0531, 0.2655, 0.6458], ["Hf", 0.2126, 0.6764, 0.8488], ["O", 0.3858, 0.6781, 0.8547], ["O", 0.876, 0.4847, 0.7368], ["O", 0.2142, 0.5705, 0.602], ["O", 0.8974, 0.3918, 0.5097], ["O", 0.6582, 0.3952, 0.5294], ["O", 0.5507, 0.3474, 0.9345], ["Al", 0.9968, 0.2573, 0.8768], ["O", 0.4718, 0.7057, 0.5547], ["Hf", 0.7945, 0.1492, 0.6304], ["Hf", 0.1262, 0.455, 0.81], ["O", 0.6765, 0.4684, 0.7761], ["O", 0.1497, 0.6268, 0.984], ["O", 0.864, 0.5612, 0.9306], ["Al", 0.9386, 0.8135, 0.5364], ["O", 0.1187, 0.8107, 0.8459], ["O", 0.0273, 0.9254, 0.5428], ["Hf", 0.9824, 0.7704, 0.808], ["Al", 0.1079, 0.6307, 0.5606], ["O", 0.6911, 0.6464, 0.5932], ["O", 0.8493, 0.8037, 0.5807], ["Hf", 0.4198, 1.0, 0.9234], ["Al", 0.5653, 0.3515, 0.6668], ["O", 0.463, 0.5984, 0.7931], ["Hf", 0.1849, 0.2762, 0.7379], ["O", 0.2548, 0.7374, 0.9091], ["Al", 0.8968, 0.0082, 0.8323], ["O", 0.2975, 0.2924, 0.5924], ["Al", 0.9816, 0.9184, 0.9264], ["O", 0.192, 0.7618, 0.6852], ["Hf", 0.386, 0.0168, 0.8236], ["Hf", 0.0487, 0.8627, 0.6909], ["O", 0.6516, 0.5449, 0.9527], ["O", 0.5492, 0.2603, 0.5825], ["O", 0.5261, 0.5359, 0.6974], ["Al", 0.135, 0.1274, 0.9301], ["Al", 0.7388, 0.7917, 0.7851], ["O", 0.5863, 0.7751, 0.6623], ["O", 0.0093, 0.7571, 0.744], ["O", 0.146, 0.2179, 0.8828], ["O", 0.0718, 0.309, 0.593], ["O", 0.6519, 0.2326, 0.6612], ["O", 0.9189, 0.7719, 0.6711], ["Hf", 0.8707, 0.6756, 0.6187], ["O", 0.9422, 0.1554, 0.8392], ["Hf", 0.3001, 0.9993, 0.6283], ["O", 0.4202, 0.3722, 0.658], ["O", 0.3872, 0.436, 0.9796], ["Hf", 0.407, 0.3005, 0.5425], ["O", 0.0981, 0.4226, 0.7469], ["Al", 0.2298, 0.2017, 0.8398], ["O", 0.8579, 0.3102, 0.8931], ["O", 0.4538, 0.147, 0.5279], ["O", 0.8266, 0.8747, 0.5067], ["O", 0.4861, 0.1614, 0.9158], ["Hf", 0.6446, 0.0969, 0.901], ["O", 0.3978, 0.433, 0.8867], ["O", 0.6449, 0.6483, 0.5021], ["O", 0.022, 0.2032, 0.7579], ["O", 0.5637, 0.3254, 0.7226], ["Hf", 0.291, 0.8338, 0.7321], ["O", 0.7704, 0.6246, 0.6724], ["O", 0.4699, 0.3806, 0.8127], ["Al", 0.7883, 0.3933, 0.763], ["O", 0.3934, 0.8976, 0.5061], ["O", 0.9659, 0.3506, 0.6714], ["O", 0.7296, 0.7634, 0.9119], ["O", 0.8654, 0.0362, 0.587], ["O", 0.8962, 0.7049, 0.8596], ["Al", 0.8901, 0.2066, 0.7868], ["O", 0.0413, 0.7921, 0.9415], ["Al", 0.7651, 0.3558, 0.8558], ["Al", 0.3154, 0.2754, 0.6461], ["O", 0.238, 0.6733, 0.534], ["Hf", 0.9412, 0.3975, 0.5705], ["Hf", 0.3895, 0.0918, 0.7206], ["O", 0.556, 0.5586, 0.8767], ["O", 0.1942, 0.105, 0.5989], ["O", 0.0924, 0.9987, 0.9049], ["O", 0.5922, 0.0047, 0.9472], ["Al", 0.1745, 0.2255, 0.5649], ["Hf", 0.3577, 0.598, 0.5728], ["O", 0.0629, 0.6107, 0.8135], ["Hf", 0.6163, 0.6169, 0.6465], ["O", 0.7018, 0.9652, 0.8679], ["O", 0.2803, 0.0826, 0.9379], ["O", 0.8398, 0.6883, 0.7774], ["Al", 0.5521, 0.1143, 0.5705], ["O", 0.4498, 0.0191, 0.5941], ["O", 0.7966, 0.2908, 0.5919], ["Hf", 0.5815, 0.5755, 0.7544], ["O", 0.3721, 0.1859, 0.8425], ["Hf", 0.9462, 0.5552, 0.8784], ["O", 0.8427, 0.3336, 0.8089], ["O", 0.2666, 0.5212, 0.8265], ["O", 0.4324, 0.4745, 0.5473], ["Hf", 0.1538, 0.6213, 0.6578], ["O", 0.5109, 0.1588, 0.7645], ["Al", 0.8605, 0.2435, 0.9415], ["O", 0.8738, 0.336, 0.9825], ["Al", 0.8276, 0.0001, 0.7331], ["Al", 0.6182, 0.7013, 0.5515], ["Al", 0.6622, 0.3555, 0.5835], ["O", 0.377, 0.9053, 0.9736], ["O", 0.0175, 0.5728, 0.6878], ["O", 0.2767, 0.7501, 0.7889], ["O", 0.1029, 0.6027, 0.8935], ["Al", 0.3984, 0.7387, 0.9061], ["O", 0.6698, 0.778, 0.8344], ["O", 0.7741, 0.0794, 0.6912], ["O", 0.7791, 0.2562, 0.7436], ["O", 0.1988, 0.0684, 0.8181], ["O", 0.269, 0.538, 0.6871], ["O", 0.4878, 0.847, 0.9004], ["O", 0.4786, 0.8662, 0.8147], ["O", 0.3424, 0.9446, 0.6856], ["O", 0.0619, 0.4974, 0.5437], ["O", 0.3492, 0.2752, 0.7372], ["O", 0.6273, 0.4404, 0.6289], ["O", 0.4455, 0.6634, 0.9492], ["O", 0.7292, 0.8962, 0.7413], ["Hf", 0.8885, 0.6553, 0.7199], ["Al", 0.1516, 0.9539, 0.856], ["Al", 0.3985, 0.5128, 0.6702], ["O", 0.5151, 0.0251, 0.8618], ["Al", 0.4707, 0.3004, 0.7668], ["O", 0.5488, 0.0234, 0.7071], ["O", 0.4237, 0.3536, 0.482], ["Al", 0.4195, 0.7392, 0.8006], ["O", 0.355, 0.9757, 0.7635], ["O", 0.3148, 0.8555, 0.5979], ["Hf", 0.7414, 0.9524, 0.558], ["O", 0.8436, 0.8726, 0.8123], ["O", 0.0411, 0.6792, 0.6088], ["O", 0.3632, 0.1444, 0.6599], ["O", 0.3013, 0.9492, 0.8692], ["O", 0.671, 0.0683, 0.6014], ["O", 0.4428, 0.5966, 0.6282], ["O", 0.6183, 0.844, 0.562], ["Hf", 0.0863, 0.048, 0.7645], ["Hf", 0.445, 0.8726, 0.5637], ["O", 0.0628, 0.1399, 0.5405], ["O", 0.0261, 0.402, 0.8556], ["O", 0.6476, 0.264, 0.8624], ["O", 0.6311, 0.0424, 0.5254], ["O", 0.899, 0.9236, 0.9722], ["Al", 0.1395, 0.6888, 0.9366], ["Al", 0.7901, 0.8342, 0.8696], ["Hf", 0.7064, 0.6106, 0.8992], ["Hf", 0.4848, 0.2921, 0.8761], ["Hf", 0.4921, 0.5023, 0.9356], ["Al", 0.4265, 0.517, 0.8401], ["O", 0.9659, 0.9844, 0.721], ["O", 0.7655, 0.137, 0.9418], ["O", 0.9939, 0.196, 0.9299], ["O", 0.7837, 0.5003, 0.8587], ["Al", 0.9924, 0.4422, 0.7096], ["O", 0.9721, 0.1474, 0.6369], ["Hf", 0.6485, 0.1713, 0.7199], ["O", 0.212, 0.1165, 0.731], ["Hf", 0.0358, 0.0347, 0.5929], ["Hf", 0.576, 0.8561, 0.7142], ["O", 0.1831, 0.286, 0.6715]]}, "structure_after_r2scan": {"lattice_angstrom": [[12.219, 0.0, 0.0], [0.0, 12.219, 0.0], [0.0, 0.0, 31.828]], "sites_fractional": [["In", 0.0101, 0.0121, 0.4902], ["In", 0.2612, 0.2736, 0.4584], ["In", 0.9811, 0.508, 0.4861], ["In", 0.265, 0.7487, 0.4822], ["In", 0.478, 0.0084, 0.4803], ["In", 0.7485, 0.2933, 0.4834], ["In", 0.5251, 0.4676, 0.4911], ["In", 0.7229, 0.7407, 0.4661], ["As", 0.1094, 0.3967, 0.4298], ["As", 0.3701, 0.118, 0.4231], ["As", 0.125, 0.8761, 0.4391], ["As", 0.3876, 0.6121, 0.4387], ["As", 0.6271, 0.3807, 0.4261], ["As", 0.8671, 0.1274, 0.4425], ["As", 0.6052, 0.8846, 0.4285], ["As", 0.8733, 0.6243, 0.43], ["In", 0.994, 0.2472, 0.3869], ["In", 0.2407, 0.9891, 0.3822], ["In", 0.0035, 0.7537, 0.3851], ["In", 0.2555, 0.5084, 0.3849], ["In", 0.5013, 0.2492, 0.3822], ["In", 0.7512, 0.0024, 0.3863], ["In", 0.4912, 0.7425, 0.3845], ["In", 0.7534, 0.5024, 0.3808], ["As", 0.125, 0.125, 0.3359], ["As", 0.375, 0.375, 0.3359], ["As", 0.125, 0.625, 0.3359], ["As", 0.375, 0.875, 0.3359], ["As", 0.625, 0.125, 0.3359], ["As", 0.875, 0.375, 0.3359], ["As", 0.625, 0.625, 0.3359], ["As", 0.875, 0.875, 0.3359], ["In", 0.0, 0.0, 0.2879], ["In", 0.25, 0.25, 0.2879], ["In", 0.0, 0.5, 0.2879], ["In", 0.25, 0.75, 0.2879], ["In", 0.5, 0.0, 0.2879], ["In", 0.75, 0.25, 0.2879], ["In", 0.5, 0.5, 0.2879], ["In", 0.75, 0.75, 0.2879], ["As", 0.125, 0.375, 0.2399], ["As", 0.375, 0.125, 0.2399], ["As", 0.125, 0.875, 0.2399], ["As", 0.375, 0.625, 0.2399], ["As", 0.625, 0.375, 0.2399], ["As", 0.875, 0.125, 0.2399], ["As", 0.625, 0.875, 0.2399], ["As", 0.875, 0.625, 0.2399], ["In", 0.0, 0.25, 0.192], ["In", 0.25, 0.0, 0.192], ["In", 0.0, 0.75, 0.192], ["In", 0.25, 0.5, 0.192], ["In", 0.5, 0.25, 0.192], ["In", 0.75, 0.0, 0.192], ["In", 0.5, 0.75, 0.192], ["In", 0.75, 0.5, 0.192], ["As", 0.125, 0.125, 0.144], ["As", 0.375, 0.375, 0.144], ["As", 0.125, 0.625, 0.144], ["As", 0.375, 0.875, 0.144], ["As", 0.625, 0.125, 0.144], ["As", 0.875, 0.375, 0.144], ["As", 0.625, 0.625, 0.144], ["As", 0.875, 0.875, 0.144], ["In", 0.0024, 0.9965, 0.097], ["In", 0.2533, 0.2476, 0.0962], ["In", 0.997, 0.5027, 0.0952], ["In", 0.249, 0.7515, 0.0978], ["In", 0.5071, 0.9968, 0.0932], ["In", 0.7464, 0.2517, 0.0954], ["In", 0.51, 0.494, 0.0954], ["In", 0.7476, 0.7475, 0.0933], ["As", 0.1257, 0.3738, 0.0506], ["As", 0.3832, 0.1307, 0.0461], ["As", 0.1293, 0.876, 0.0494], ["As", 0.385, 0.6338, 0.0548], ["As", 0.6347, 0.3773, 0.0437], ["As", 0.8663, 0.1132, 0.0528], ["As", 0.6247, 0.8679, 0.0402], ["As", 0.8669, 0.615, 0.0436], ["In", 0.0059, 0.2309, 0.011], ["In", 0.2473, 0.0096, 0.0027], ["In", 0.9926, 0.7563, 0.006], ["In", 0.2554, 0.5105, 0.0116], ["In", 0.479, 0.279, 0.998], ["In", 0.7667, 0.9859, 0.9963], ["In", 0.4673, 0.7627, 0.9959], ["In", 0.7831, 0.4681, 0.9873], ["O", 0.0918, 0.9088, 0.6401], ["O", 0.1786, 0.2671, 0.8025], ["Al", 0.5605, 0.8483, 0.8576], ["O", 0.6232, 0.6838, 0.7542], ["O", 0.4266, 0.7386, 0.7394], ["O", 0.8673, 0.4883, 0.6001], ["O", 0.8837, 0.9033, 0.8844], ["O", 0.1168, 0.1198, 0.9862], ["O", 0.9956, 0.6659, 0.5244], ["O", 0.1323, 0.8783, 0.739], ["O", 0.8188, 0.0331, 0.7829], ["O", 0.2339, 0.2332, 0.5204], ["O", 0.0088, 0.921, 0.8137], ["Al", 0.0363, 0.2325, 0.6462], ["Hf", 0.1965, 0.6427, 0.8485], ["O", 0.3697, 0.6429, 0.8537], ["O", 0.8551, 0.4487, 0.7377], ["O", 0.2014, 0.5426, 0.6026], ["O", 0.8818, 0.3713, 0.5098], ["O", 0.6444, 0.3662, 0.531], ["O", 0.5339, 0.3167, 0.9362], ["Al", 0.978, 0.2229, 0.8767], ["O", 0.4611, 0.6775, 0.555], ["Hf", 0.7799, 0.1175, 0.6316], ["Hf", 0.1078, 0.4192, 0.8101], ["O", 0.6563, 0.429, 0.7784], ["O", 0.1399, 0.6151, 0.9868], ["O", 0.8577, 0.531, 0.9314], ["Al", 0.9233, 0.7842, 0.5372], ["O", 0.1027, 0.7772, 0.8469], ["O", 0.0123, 0.8959, 0.5431], ["Hf", 0.9647, 0.7367, 0.809], ["Al", 0.0951, 0.6021, 0.562], ["O", 0.6773, 0.6118, 0.5945], ["O", 0.8353, 0.7695, 0.5815], ["Hf", 0.4001, 0.9699, 0.9217], ["Al", 0.5485, 0.3159, 0.6674], ["O", 0.4416, 0.561, 0.7919], ["Hf", 0.1636, 0.2402, 0.7379], ["O", 0.2415, 0.7057, 0.9083], ["Al", 0.8799, 0.9742, 0.8333], ["O", 0.2815, 0.2588, 0.5933], ["Al", 0.971, 0.8902, 0.9271], ["O", 0.1712, 0.7239, 0.686], ["Hf", 0.3737, 0.9855, 0.8223], ["Hf", 0.0303, 0.8272, 0.6908], ["O", 0.6421, 0.5164, 0.9496], ["O", 0.5333, 0.2309, 0.5843], ["O", 0.5104, 0.4984, 0.698], ["Al", 0.1192, 0.1, 0.9299], ["Al", 0.7209, 0.7539, 0.7884], ["O", 0.573, 0.7375, 0.6655], ["O", 0.9913, 0.7213, 0.7452], ["O", 0.1278, 0.1869, 0.8826], ["O", 0.0563, 0.2779, 0.5939], ["O", 0.6377, 0.1992, 0.6626], ["O", 0.8993, 0.7368, 0.6726], ["Hf", 0.8541, 0.6419, 0.6197], ["O", 0.9245, 0.1202, 0.8396], ["Hf", 0.285, 0.9654, 0.6279], ["O", 0.4037, 0.3375, 0.6588], ["O", 0.3806, 0.4196, 0.9823], ["Hf", 0.3914, 0.2729, 0.5437], ["O", 0.0768, 0.3871, 0.7478], ["Al", 0.211, 0.1667, 0.8395], ["O", 0.8388, 0.2735, 0.8931], ["O", 0.4379, 0.1206, 0.529], ["O", 0.8116, 0.8491, 0.5084], ["O", 0.4684, 0.1304, 0.9144], ["Hf", 0.6257, 0.0605, 0.9046], ["O", 0.3847, 0.4035, 0.8872], ["O", 0.6369, 0.6248, 0.5035], ["O", 0.0022, 0.1666, 0.7583], ["O", 0.5425, 0.2855, 0.7232], ["Hf", 0.271, 0.7972, 0.7318], ["O", 0.7521, 0.5892, 0.6743], ["O", 0.4477, 0.3454, 0.8125], ["Al", 0.7684, 0.356, 0.7637], ["O", 0.3805, 0.8726, 0.5069], ["O", 0.9481, 0.3121, 0.6735], ["O", 0.7225, 0.7328, 0.9166], ["O", 0.8497, 0.9988, 0.5906], ["O", 0.8792, 0.6718, 0.8613], ["Al", 0.8709, 0.1702, 0.7871], ["O", 0.0281, 0.7627, 0.941], ["Al", 0.7485, 0.3238, 0.8557], ["Al", 0.2989, 0.241, 0.6469], ["O", 0.2236, 0.6473, 0.5347], ["Hf", 0.9281, 0.3678, 0.5703], ["Hf", 0.3677, 0.0549, 0.7209], ["O", 0.5422, 0.531, 0.8759], ["O", 0.1793, 0.0714, 0.5989], ["O", 0.0803, 0.9688, 0.9049], ["O", 0.5622, 0.9716, 0.9468], ["Al", 0.1594, 0.1945, 0.5653], ["Hf", 0.3449, 0.5725, 0.5734], ["O", 0.0448, 0.576, 0.8159], ["Hf", 0.601, 0.5804, 0.6473], ["O", 0.6845, 0.929, 0.8708], ["O", 0.2631, 0.0547, 0.9374], ["O", 0.8217, 0.6521, 0.779], ["Al", 0.5357, 0.0854, 0.5715], ["O", 0.4352, 0.9901, 0.5954], ["O", 0.782, 0.258, 0.5928], ["Hf", 0.5635, 0.5363, 0.7553], ["O", 0.3532, 0.1516, 0.8429], ["Hf", 0.9343, 0.5223, 0.8786], ["O", 0.8274, 0.2987, 0.8093], ["O", 0.2481, 0.485, 0.8272], ["O", 0.4194, 0.4469, 0.5502], ["Hf", 0.1365, 0.5836, 0.6585], ["O", 0.4861, 0.1203, 0.7665], ["Al", 0.8436, 0.2131, 0.9424], ["O", 0.8625, 0.3117, 0.9815], ["Al", 0.8085, 0.9631, 0.7339], ["Al", 0.6075, 0.6728, 0.5532], ["Al", 0.6481, 0.3235, 0.5845], ["O", 0.3602, 0.8822, 0.9744], ["O", 0.9993, 0.537, 0.6891], ["O", 0.2591, 0.7154, 0.7893], ["O", 0.0905, 0.5685, 0.8956], ["Al", 0.3842, 0.7038, 0.9046], ["O", 0.656, 0.7383, 0.8394], ["O", 0.755, 0.0429, 0.6923], ["O", 0.7578, 0.2181, 0.7456], ["O", 0.1784, 0.0342, 0.818], ["O", 0.2529, 0.5023, 0.6878], ["O", 0.4711, 0.8135, 0.9004], ["O", 0.4672, 0.83, 0.814], ["O", 0.3215, 0.9094, 0.6857], ["O", 0.0483, 0.4686, 0.5456], ["O", 0.3276, 0.2379, 0.7375], ["O", 0.6127, 0.4057, 0.6304], ["O", 0.4321, 0.6349, 0.9493], ["O", 0.7128, 0.8571, 0.7436], ["Hf", 0.8704, 0.6201, 0.7211], ["Al", 0.1371, 0.9209, 0.8559], ["Al", 0.3824, 0.4784, 0.6702], ["O", 0.5005, 0.9915, 0.8612], ["Al", 0.4483, 0.2627, 0.7671], ["O", 0.5305, 0.9857, 0.709], ["O", 0.4101, 0.3311, 0.4841], ["Al", 0.4034, 0.7044, 0.7992], ["O", 0.3344, 0.9381, 0.7638], ["O", 0.3063, 0.8217, 0.598], ["Hf", 0.7258, 0.9224, 0.5593], ["O", 0.8247, 0.8373, 0.8152], ["O", 0.0252, 0.646, 0.6105], ["O", 0.345, 0.1096, 0.6607], ["O", 0.287, 0.9181, 0.8679], ["O", 0.6562, 0.0409, 0.6017], ["O", 0.4269, 0.5657, 0.6295], ["O", 0.607, 0.8128, 0.5676], ["Hf", 0.0663, 0.0115, 0.7644], ["Hf", 0.4358, 0.8455, 0.5637], ["O", 0.0455, 0.1112, 0.5421], ["O", 0.0101, 0.3675, 0.8566], ["O", 0.6297, 0.2369, 0.8625], ["O", 0.6087, 0.0062, 0.5275], ["O", 0.9063, 0.9059, 0.9763], ["Al", 0.1265, 0.6604, 0.9362], ["Al", 0.7758, 0.8041, 0.8731], ["Hf", 0.6934, 0.5862, 0.8956], ["Hf", 0.4689, 0.2602, 0.876], ["Hf", 0.4831, 0.4751, 0.9344], ["Al", 0.404, 0.4813, 0.8389], ["O", 0.9464, 0.9469, 0.7215], ["O", 0.7465, 0.1069, 0.9466], ["O", 0.9756, 0.1625, 0.9303], ["O", 0.7715, 0.467, 0.8596], ["Al", 0.9717, 0.4071, 0.7105], ["O", 0.9576, 0.1138, 0.6379], ["Hf", 0.6282, 0.1338, 0.7203], ["O", 0.1916, 0.0805, 0.7316], ["Hf", 0.0205, 0.0021, 0.5937], ["Hf", 0.5596, 0.8191, 0.7165], ["O", 0.1663, 0.2515, 0.6717]]}, "definitions": "The barrier for holes is the channel's valence edge less the insulator's, and that for electrons is the insulator's conduction edge less the channel's. By our own rule, the glass's valence edge passes over one filled level for every 20 anions, which in oxides usually puts it 0.2 to 0.7 eV under the highest, and with nitrogen can put it further. Its conduction edge passes over up to as many empty levels that are spread over fewer than ten atoms.", "run_times": ["r²SCAN and HSE06 on the channel's crystal in our DFT code (8 atoms): 52 s on 16 vCPUs (AMD EPYC).", "melt, quench and vibrations of the glass with PET-MAD, 6 runs (110 atoms): 1,183 to 3,055 s each on 4 vCPUs (AMD EPYC, Intel Xeon).", "r²SCAN relaxation of the glass in our DFT code, 6 runs (110 atoms): 103 to 421 s each on 16 vCPUs (AMD EPYC, Intel Xeon).", "levels of the glass in our DFT code, once with HSE06 and twice with dielectric-dependent PBE0, 6 runs (110 atoms): 289 to 497 s each on 16 vCPUs (AMD EPYC).", "melt and quench of the insulator on the channel with PET-MAD, 10 runs (265 atoms): 637 to 1,677 s each on 16 vCPUs (AMD EPYC, Intel Xeon).", "r²SCAN relaxation of the stack in our DFT code, 10 runs (265 atoms): 443 to 1,024 s each on 16 vCPUs (AMD EPYC, Intel Xeon)."]}